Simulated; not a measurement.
{"formula": "Mg4B6O13", "space_group": "I-43m", "property": "Seebeck coefficient against doping and temperature", "of": {"carriers": "holes"}, "method": {"name": "Boltzmann equation at a constant relaxation time, on HSE06's bands with spin–orbit coupling, as our own script fitted them to its levels and r²SCAN's", "program": "The DFT code and BoltzTraP2 26.3.1", "known_error": "In our only tests with gaps over 1 eV in r²SCAN, on three oxides and TiCoSb, whose gaps reach 2.2 eV, it fell short of all 14 measured coefficients, typically by a third."}, "notes": ["BoltzTraP2 interpolated the bands from 65 k-points that symmetry leaves distinct, and misses further points near the edges by about 2 meV.", "Each mass is that of one parabolic band with as many holes and the same conductivity or Seebeck coefficient.", "While one sign of carrier conducts, the coefficient depends on how the relaxation time changes with energy, and not on its length. The second set of values has scattering in proportion to the density of states, which in doped crystals missed measurements by more, nearly always falling short, and sometimes had the wrong sign.", "Doping only moves the Fermi level in the static crystal's bands, which is crude at 10²¹ per cm³. Phonon drag and polarons are left out, and whether the crystal can be so doped or so heated isn't calculated.", "The remaining notes are on the crystal's structure and ground state.", "The gap in r²SCAN is typically 20 to 30% too narrow, by our tests."], "caution": "Some of these results are doubtful; see the notes after them.", "structure": {"cell": {"a": 7.48}, "sites": [["Mg", "8c", 0.1552, 0.1552, 0.1552], ["B", "12d", 0.25, 0.5, 0], ["O", "2a", 0, 0, 0], ["O", "24g", 0.1408, 0.1408, 0.4164]], "relaxed_in": "r²SCAN", "starting_structure": "a guess, made by putting other elements into another crystal's structure, and relaxing or resizing it with learned potentials"}, "values": {"net_doping_per_cm3": [1e+18, 1e+19, 1e+20, 1e+21], "seebeck_coefficient_microvolt_per_K": {"300 K": [822, 623, 425, 227], "600 K": [863, 664, 466, 266], "900 K": [890, 692, 494, 295]}, "seebeck_coefficient_with_scattering_by_density_of_states_microvolt_per_K": {"300 K": [805, 606, 409, 218], "600 K": [869, 671, 473, 275], "900 K": [900, 702, 504, 305]}, "conductivity_over_relaxation_time_1e18_per_ohm_m_s": {"300 K": [0.0049, 0.049, 0.48, 4.7], "600 K": [0.0037, 0.036, 0.36, 3.5], "900 K": [0.003, 0.03, 0.3, 2.9]}, "fermi_level_below_the_valence_band_top_eV": {"300 K": [-0.2, -0.14, -0.08, -0.01], "600 K": [-0.43, -0.31, -0.2, -0.07], "900 K": [-0.68, -0.51, -0.33, -0.14]}, "conductivity_mass_in_electron_masses": {"300 K": [5.8, 5.8, 5.8, 6.1], "600 K": [7.7, 7.7, 7.7, 8.0], "900 K": [9.4, 9.4, 9.4, 9.7]}, "seebeck_mass_in_electron_masses": {"300 K": [13, 13, 13, 12], "600 K": [8.7, 8.7, 8.7, 8.4], "900 K": [7.2, 7.2, 7.2, 7.0]}, "highest_power_factor_over_relaxation_time_1e10_W_per_m_K2_s": {"300 K": 24, "600 K": 25, "900 K": 25}, "doping_at_that_power_factor_per_cm3": {"300 K": 1e+21, "600 K": 1e+21, "900 K": 1e+21}, "seebeck_coefficient_at_that_power_factor_microvolt_per_K": {"300 K": 227, "600 K": 266, "900 K": 295}, "gap_of_these_bands_eV": 6.74}, "ground_state": {"method": "r²SCAN", "program": "dft", "energy_above_hull_meV_per_atom": 19, "magnetic_order": "none"}, "notes_on_the_results": {"notes": ["The holes are so heavy that they may hop rather than move in bands, which the calculation assumes.", "The bands are r²SCAN's, corrected by a fit to HSE06's own levels at 34 k-points. Near the edges the fit misses a point that is left out of it by about 1 meV, on average.", "The bands have a gap of 6.74 eV, against a gap of 5.57 eV in r²SCAN with spin–orbit coupling.", "Within 0.3 eV of their top, the valence bands have maxima at N (6 valleys), at P (2 valleys, in one spin–orbit branch, 0.05 eV lower), at H (one valley, 0.07 eV lower) and at Γ (one valley, shared by 3 bands, 0.25 eV lower). Valleys with a barrier of under 15 meV between them count as one. Where the coupling parts the spins, a valley that is named for a point may lie beside it.", "The highest power factor is sought among the dopings of 10¹⁷ to 10²¹ per cm³ that give the coefficient the carriers' own sign, and leave the Fermi level within 0.5 eV of the gap. At 300, 600 and 900 K it is still rising at one of those limits."]}, "run_times": {"this_property": ["r²SCAN+SOC single point with band energies, 5 runs (23 atoms, 4×4×4 k-mesh): from 7 s (bands at 4 k-points) to 50 s (bands at 80 k-points) on 16 vCPUs, summing to 90 s.", "Gaussian-process model of a hybrid's correction to the bands, 3 runs: 1 to 2 s each on 4 vCPUs (AMD EPYC), summing to 5 s.", "HSE06+SOC single point with band energies, 3 runs (23 atoms, 3×3×3 k-mesh, light settings): from 89 s (bands at 9 k-points) to 2.1 min (bands at 12 k-points) on 16 vCPUs, summing to 5.6 min.", "BoltzTraP2, band interpolation and Boltzmann transport (23 atoms, 24 bands, 65 irreducible k-points): 8 s on 4 vCPUs (AMD EPYC).", "BoltzTraP2, band interpolation and search for valleys (23 atoms, 24 bands, 65 irreducible k-points): 3 s on 4 vCPUs (AMD EPYC).", "Together these used 1.9 vCPU-hours."]}}